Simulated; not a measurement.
{"subject": "Segregation of Cu to the coincidence interface of Mo(110) with O-terminated α-quartz SiO2(0001)", "series": ["Guests at the coincidence interface of Mo(110) with O-terminated α-quartz SiO2(0001), in which the guest changes", "Cu at the interfaces of Mo (bcc), in which the other material or the faces that meet changes"], "method": "Plane-wave PAW r²SCAN, at a cutoff of 540 eV, with no spin–orbit coupling, zero-point energy or entropy. The periodic cell has 203 sites and one guest for every 1.19 nm² of the interface, 9.5 Å from its images. Its size is fixed, and its second interface, whose atoms are held, is 12.6 Å away across the Mo. The learned potential PET-MAD proposed forms at the interface from 48 starts. r²SCAN relaxed 8 of those forms, mostly the likeliest to be lowest. The perfect crystal, in a cell of 128 sites, was searched likewise. The starts had the guest both on sites and in holes, and an atom that it replaces goes to the perfect crystal. A guest beside a vacancy wasn't tried, and a large one may lie lower there. Nor was it tried on the sites of the SiO2 or inside that, where it may lie lower. Relaxations ran to 0.015 eV/Å, looser than the program's default, on 3 k-points with a Gaussian smearing of 0.25 eV. Each energy is a single point on 20 k-points, at a smearing of 0.15 eV, with a search for lower electronic states, extrapolated to no smearing. In those the program solves a few k-points and interpolates to the rest, which isn't its default, and the search's trials take a coarser mesh. The other cells' meshes are about as dense. The other methods are such single points on r²SCAN's lowest structures, scaled to their own volume of Mo: PBEsol (510 eV, lengths × 0.9932) and RPBE (510 eV, lengths × 1.008). Neighbours are an element's atoms up to 1.25 times as far as its nearest. A segregation energy is a form's energy less that of the guest's lowest form in the perfect crystal, so a negative one means that the interface binds it. Whether the guest would dissolve or precipitate isn't tested.", "known_errors": "In our tests on 6 cases at interfaces, twice the area moved the lowest segregation energy by 0.04 eV on average (8% of the mean size, and at most 0.11 eV), and the change in the work of separation by 0.07 eV on average (8% of the mean size, and at most 0.18 eV). Harder searches on other potentials found a form over 0.05 eV lower, in the bulk or at the interface, in none of 20 random cases, and on the faces in 4 of 20. None of those tests had a compound wire or SiO2. ", "lab_check": "Too few measurements could be compared to pass or fail our segregation energies at interfaces. Against the only one, a loosely measured enthalpy at Al's interface with Al₂O₃, r²SCAN bound the guest too weakly, by 57% of the measured size.", "clean_interface": {"method": "r²SCAN", "surface_cells_of_wire_and_partner": [17, 6], "angle_between_their_shortest_lattice_vectors_deg": 4.7, "wire_strain_percent": 0, "partner_principal_strains_percent": [-0.9, -4.3], "wire_thickness_A": 12.6, "partner_thickness_A": 11.2, "wire_atoms_in_a_full_layer": 17, "wire_atoms_added_at_the_interface": -1, "wires_outer_layers": [{"atoms": 16, "spacing_from_the_partners_first_layer_A": 1.59}], "pairs_across_the_interface": {"Mo-O": {"shortest_A": 2.06, "within_2.64_A": {"pairs_per_nm2": 23.5, "mean_A": 2.2}}, "Mo-Si": {"shortest_A": 2.78, "within_3.18_A": {"pairs_per_nm2": 8.4, "mean_A": 3.01}}}, "parted_face": "The faces keep the interface's own arrangement or number of atoms, so they aren't both perfect.", "work_of_adhesion_against_a_perfect_face_J_m2": 6.02, "work_of_parting_one_layer_within_the_wire_J_m2": 5.9, "bonds_that_the_partners_bare_face_formed_A": {"O-O": [1.44, 1.45, 1.61, 1.62]}, "partner": "Every layer of it has distorted, by 0.21 to 0.85 Å.", "found_by": "learned potentials' searches over translations and the number of the wire's atoms, with the lowest forms relaxed in r²SCAN. The orientation and termination were chosen, and the interface was kept sharp."}, "in_the_perfect_crystal": [{"form": "in place of Mo", "r²SCAN": {"site_without_the_guest": {"neighbours": "14 Mo at a mean 2.91 Å", "Voronoi_volume_A3": 15.6}, "guest_to_neighbours_A": {"Mo": [2.74, 2.75, 2.75, 2.75, 2.75, 2.75, 2.75, 2.75, 3.1, 3.1, 3.1, 3.1, 3.1, 3.1]}, "guest_Voronoi_volume_A3": 15.7, "largest_move_of_the_host_A": 0.05, "guest_Bader_charge_e": -0.35}}], "at_the_interface": [{"form": "interstitial, 1.1 Å from the plane", "such_places_per_nm2": 0.84, "r²SCAN": {"nearest_site_of_the_clean_cell_A": 2.39, "guest_to_neighbours_A": {"Mo": [2.5, 2.51, 2.77, 2.78, 2.89, 2.89, 2.91, 2.94, 2.97, 2.98], "O": [3.26, 3.26, 3.29, 3.3, 3.32, 3.34, 3.5]}, "guest_Voronoi_volume_A3": 16.7, "largest_move_of_the_host_A": 0.12, "guest_Bader_charge_e": -0.29, "segregation_energy_eV": -1.37}}, {"form": "in place of Mo, 0.9 Å from the plane", "such_places_per_nm2": 0.84, "r²SCAN": {"site_without_the_guest": {"neighbours": "1 O at a mean 2.12 Å and 10 Mo at a mean 2.86 Å", "Voronoi_volume_A3": 15.0}, "guest_to_neighbours_A": {"O": [2.09], "Mo": [2.57, 2.6, 2.73, 2.73, 2.78, 2.83, 3.02, 3.06, 3.08, 3.17]}, "guest_Voronoi_volume_A3": 15.0, "largest_move_of_the_host_A": 0.2, "guest_Bader_charge_e": -0.11, "segregation_energy_eV": -1.06}}, {"form": "in place of Mo, 0.9 Å from the plane", "such_places_per_nm2": 0.84, "r²SCAN": {"site_without_the_guest": {"neighbours": "1 O at a mean 2.13 Å and 10 Mo at a mean 2.84 Å", "Voronoi_volume_A3": 14.9}, "guest_to_neighbours_A": {"O": [2.12], "Mo": [2.58, 2.6, 2.72, 2.74, 2.8, 2.8, 2.99, 3.04, 3.07, 3.11]}, "guest_Voronoi_volume_A3": 15.0, "largest_move_of_the_host_A": 0.13, "guest_Bader_charge_e": -0.13, "segregation_energy_eV": -0.99}}, {"form": "in place of Mo, 0.9 Å from the plane", "such_places_per_nm2": 0.84, "r²SCAN": {"site_without_the_guest": {"neighbours": "2 O at a mean 2.13 Å, 8 Mo at a mean 2.81 Å and 1 Si at a mean 2.78 Å", "Voronoi_volume_A3": 14.8}, "guest_to_neighbours_A": {"O": [1.98], "Mo": [2.52, 2.53, 2.62, 2.7, 2.75, 2.76, 2.96, 3.07]}, "guest_Voronoi_volume_A3": 14.5, "largest_move_of_the_host_A": 0.4, "guest_Bader_charge_e": -0.12, "segregation_energy_eV": -0.68}}, {"form": "in place of Mo, 0.7 Å from the plane (the tightest site)", "such_places_per_nm2": 0.84, "r²SCAN": {"site_without_the_guest": {"neighbours": "3 O at a mean 2.34 Å, 7 Mo at a mean 2.78 Å and 1 Si at a mean 2.90 Å", "Voronoi_volume_A3": 14.2}, "guest_off_that_site_A": 0.4, "guest_to_neighbours_A": {"O": [2.17], "Mo": [2.55, 2.58, 2.72, 2.74, 2.76, 2.83, 2.91, 2.97, 3.03], "Si": [2.95]}, "guest_Voronoi_volume_A3": 14.8, "largest_move_of_the_host_A": 0.69, "guest_Bader_charge_e": -0.11, "segregation_energy_eV": -0.61}}, {"form": "in place of Mo, 0.9 Å from the plane", "such_places_per_nm2": 0.84, "r²SCAN": {"site_without_the_guest": {"neighbours": "1 O at a mean 2.09 Å and 10 Mo at a mean 2.84 Å", "Voronoi_volume_A3": 15.6}, "guest_to_neighbours_A": {"O": [2.15], "Mo": [2.58, 2.61, 2.66, 2.73, 2.86, 2.94, 2.95, 2.96, 3.03, 3.04]}, "guest_Voronoi_volume_A3": 16.0, "largest_move_of_the_host_A": 0.15, "guest_Bader_charge_e": -0.14, "segregation_energy_eV": -0.6}}, {"form": "in place of Mo, 2.9 Å from the plane (the roomiest site)", "such_places_per_nm2": 0.84, "r²SCAN": {"site_without_the_guest": {"neighbours": "13 Mo at a mean 2.93 Å", "Voronoi_volume_A3": 17.5}, "guest_to_neighbours_A": {"Mo": [2.71, 2.73, 2.73, 2.74, 2.75, 2.79, 2.87, 2.97, 3.04, 3.16, 3.2, 3.22, 3.22]}, "guest_Voronoi_volume_A3": 17.8, "largest_move_of_the_host_A": 0.16, "guest_Bader_charge_e": -0.32, "segregation_energy_eV": 0.07}}], "lowest_form": {"segregation_energy_eV": {"r²SCAN": -1.37, "PBEsol": -1.41, "RPBE": -1.14}, "agreement": "The methods agree on the sign. In r²SCAN, PBEsol and RPBE the interface binds the guest. They span 0.27 eV, or 19% of the largest."}, "cohesion": {"method": "The cell is parted between its two materials by 13 Å of vacuum, with a dipole correction, and relaxed. The change in the work of separation is the guest's energy on the faces less that in its lowest form at the interface (Rice and Wang's measure), so a positive one strengthens it and a negative one embrittles it. This is ideal brittle parting, with no plasticity, and it matters only as far as the guest gathers there. r²SCAN relaxed 2 of the potential's forms on the faces. The two materials stay joined at the cell's second interface.", "lab_check": "This sort missed its lab check, of the sign of a guest's effect on adhesion. With the guest in the lowest form that counted on either face, r²SCAN (in some cases r²SCAN+rVV10) had the right sign in 12 of 13 cases where it lowers a measured adhesion, and in 6 of 11 where it raises one (3 of 11 before we found values on oxides' faces unsound, and stopped counting them). With the guest kept on the wire's face those were 9 of 13 and 9 of 11. Most of the measurements are loose, and a bare face can be far more reactive than a real one.", "doubts": ["The bare oxygen-rich face is far more reactive than a real one, and the lowest way of pairing its oxygens wasn't searched for.", "Some of these results are doubtful; see the notes after them."], "with_the_guest_on_the_face_of_the_wire": {"form": "added, in the outermost plane of the face of Mo", "r²SCAN": {"guest_to_neighbours_A": {"Mo": [2.65, 2.65, 2.79, 2.79, 2.8, 2.8, 3.01, 3.01, 3.09, 3.1]}, "largest_move_of_the_host_A": 0.1, "guest_Bader_charge_e": -0.41, "change_in_work_function_eV": 0.08, "segregation_energy_eV": -2.41}, "change_in_work_of_separation_eV_per_guest": {"r²SCAN": -1.03, "PBEsol": -0.99, "RPBE": -1.11}, "at_this_coverage": {"r²SCAN": {"J_m2": -0.14, "percent_of_the_clean_work": -2.3}}, "agreement": "The methods agree on the sign. In r²SCAN, PBEsol and RPBE it lowers the work of this parting, which may not be the easiest. They span 0.12 eV, or 11% of the largest."}, "with_the_guest_on_the_face_of_the_other_material": "No value is given. That parting may be the easier one.", "notes_on_the_results": {"doubts": ["In r²SCAN, PBEsol and RPBE, on the faces, the cell without the guest is magnetic, and the guest can change its moments.", "The clean Mo parts more easily within itself, so this isn't where the joint would break, and its own atoms may also gain by staying on the other face.", "So its faces are metastable, and the value of a guest that disturbs them is unsure by up to about 4.3 eV."]}}, "structure": {"about": "The lowest form at the interface, relaxed in r²SCAN, in Å, from the guest outwards. The interface is normal to z.", "cell": [[-5.457, 7.718, 0.0], [-11.824, -5.145, 0.0], [0.071, -0.825, 23.797]], "atoms": "Cu 0.00 0.00 0.00; Mo 0.93 1.32 -1.92; Mo -0.91 -1.33 -1.92; Mo 0.99 -2.58 0.21; Mo -0.97 2.60 0.24; Mo 2.86 0.03 0.41; Mo -2.87 -0.04 0.39; Mo -1.82 1.25 -1.90; Mo 1.84 -1.27 -1.91; Mo 1.63 2.45 0.42; Mo -1.61 -2.48 0.37; O 0.01 -2.55 2.04; O -2.27 1.60 1.72; O 2.29 -1.61 1.72; O 2.28 1.16 2.08; O -2.33 -1.23 2.03; O 0.00 2.60 2.08; O -0.54 0.39 3.44; Si -1.12 1.79 2.92; Si 1.30 -2.21 2.95; Mo 0.01 -0.01 -4.17; Mo 3.60 1.30 -1.92; Mo -3.59 -1.33 -1.94; Mo 0.01 3.84 -1.95; Mo 0.01 -3.87 -1.95; Mo -3.66 2.56 0.30; Mo 3.68 -2.58 0.32; O 0.96 -1.41 4.31; Si -0.04 -0.24 4.83; Si -3.04 -2.42 2.87; Si 3.15 2.26 2.91; Mo -0.91 2.55 -4.16; Mo -2.72 -0.01 -4.15; Mo 2.74 -0.02 -4.15; Mo 0.92 -2.57 -4.16; Mo -4.53 1.28 -1.89; Mo 0.92 4.99 0.11; Mo -0.91 -5.00 0.11; Mo 4.54 -1.30 -1.88; Mo -2.72 3.85 -1.92; Mo 2.75 3.85 -1.91; Mo -2.74 -3.88 -1.92; O 3.49 3.34 1.72; O -3.44 -3.44 1.65; O -1.74 2.43 4.26; Mo 4.57 2.52 0.13; Mo 1.83 2.57 -4.16; Mo -1.81 -2.60 -4.16; Mo -4.56 -2.57 0.11; Mo -5.34 -0.18 0.21; Mo 5.35 0.15 0.27; O 2.18 -3.44 3.49; O -2.01 -3.15 3.86; O 2.27 2.95 4.07; O 0.78 0.77 5.78; O -1.28 -0.77 5.72; O -4.66 0.62 3.66; O 4.46 1.64 3.63; O -5.18 2.46 1.85; O -4.31 -1.95 3.76; O 5.21 -2.44 1.86; Mo -3.62 2.55 -4.14; Mo 3.64 -2.59 -4.15; O 4.92 -0.91 3.98; Mo 3.66 5.29 0.41; Mo -3.68 -5.35 0.42; Mo 0.92 1.26 -6.36; O 3.34 0.35 5.64; Mo -0.91 -1.30 -6.38; Si -2.76 3.54 4.82; Si -5.84 1.35 2.82; Mo 0.91 5.13 -4.15; Si -4.77 -0.67 4.62; Si 4.66 0.48 4.75; Mo -4.54 -2.58 -4.16; Mo 4.55 2.55 -4.17; Mo -0.90 -5.16 -4.15; Mo -1.81 1.28 -6.36; Mo 1.83 -1.31 -6.37; Si 1.93 4.34 4.81; Mo 6.39 1.25 -1.93; Mo -6.38 -1.28 -1.94; Si 5.99 -1.46 2.89; Si -1.98 -4.50 4.74; O -6.57 0.24 1.87; O 1.72 5.49 3.69; Mo -5.45 -0.01 -4.15; Mo 5.46 -0.02 -4.16; O 6.59 -0.25 1.96; Si 2.13 0.62 6.66; O 0.59 4.12 5.65; O -1.43 -5.72 3.85; O -3.85 -0.37 5.90; Si -2.47 -0.28 6.70; O -1.07 -4.18 6.03; Mo 3.63 1.29 -6.38; Mo -3.64 -1.30 -6.37; Mo 0.01 3.85 -6.38; Mo 0.01 -3.89 -6.36; O -4.04 2.90 5.58; Mo 3.64 5.14 -4.16; Mo -3.63 -5.17 -4.15; O 3.49 -3.24 5.88; Mo -7.29 1.29 -1.89; Mo 7.29 -1.31 -1.89; O -2.28 1.23 7.24; O 0.88 -2.84 7.21; Mo -4.55 1.26 -6.37; Mo -2.72 3.85 -6.38; Mo -2.73 -3.87 -6.38; O -3.45 -4.92 5.20; Si 0.39 -4.27 6.69; Mo 2.72 3.85 -6.40; Mo 4.57 -1.31 -6.39; O 2.04 -0.60 7.69; Si -0.58 4.36 6.71; O 2.36 1.97 7.52; O 3.12 4.73 5.83; O -6.27 -0.90 5.14; O 5.89 0.80 5.73; O -0.61 3.13 7.76; O -2.59 -1.24 7.99; Mo -0.01 -0.01 -8.59; Si 1.51 -1.93 8.38; Si -1.45 1.94 8.44; O -4.06 -3.22 7.12; Mo -0.86 2.55 -8.61; Mo -2.70 -0.02 -8.61; Mo 2.74 -0.04 -8.61; Mo 0.88 -2.57 -8.63; Si -4.49 -4.59 6.39; Mo -6.37 -1.30 -6.39; Mo 6.38 1.26 -6.39; Mo -1.79 -2.59 -8.56; Mo 1.80 2.58 -8.60; O -0.51 0.83 9.11; O 4.67 3.09 7.31; O 5.12 -1.99 7.53; Si 3.68 2.36 8.37; Si -3.44 -2.53 8.43; O 0.33 -1.62 9.43; Mo -3.62 2.56 -8.58; Si -7.24 -0.71 6.41; Mo 3.67 -2.60 -8.64; Mo -7.28 1.27 -6.39; Mo 7.30 -1.31 -6.40; O -5.15 2.49 7.97; O 2.72 -2.62 9.19; O -6.81 0.55 7.33; O 4.27 1.02 9.02; Mo 4.57 2.53 -8.59; O -2.37 -3.49 9.14; Mo -4.57 -2.58 -8.63; Mo 0.88 5.15 -8.70; Mo 5.44 0.02 -8.59; Si -0.07 -0.26 10.21; O -2.40 2.56 9.60; Mo -5.48 0.00 -8.63; O 1.61 4.90 9.07; O 7.36 -0.67 7.44; Si -6.05 1.29 8.55; O -5.02 0.33 9.31; Si 6.39 -1.52 8.42; Mo -3.62 -5.17 -8.62; Mo 3.67 5.12 -8.68; O 3.47 3.35 9.60; O -4.65 -2.20 9.46; Mo 1.71 -1.35 -10.70; Mo 0.96 1.21 -10.82; Mo -1.77 1.29 -10.75; Mo -0.98 -1.28 -10.91; Mo -6.38 2.57 -8.63; O 1.18 0.35 11.02; Mo 3.53 1.24 -10.69; Mo -3.61 -1.22 -10.67; O -1.22 -0.68 11.30; Si 3.04 -3.71 10.34; Si 2.36 4.24 10.34; O -1.67 -5.90 9.64; O 6.06 -0.61 9.69; Si 4.94 0.34 10.33; Si -2.21 -4.55 10.32; Mo 0.03 -3.96 -10.80; Si -5.01 -0.90 10.35; Mo -2.70 3.77 -10.66; Mo 2.71 3.68 -10.73; Mo -0.04 3.95 -10.97; Mo -2.67 -3.76 -10.74; Mo -4.56 1.35 -10.69; O 1.54 3.25 11.34; O 4.00 -0.58 11.29; Mo 4.61 -1.26 -11.00; O -3.87 -0.71 11.50; O -1.15 -3.97 11.48; O 1.88 -3.71 11.51; O 4.43 -3.44 11.16; O -3.55 -4.74 11.21; Mo 5.29 3.75 -10.94; Mo 6.54 1.29 -10.84; O 5.62 1.41 11.35; O 3.00 5.33 11.38; O -6.38 -0.96 11.21; Mo 7.19 -1.14 -10.74; Mo -7.29 1.11 -10.98"}, "run_times": ["relaxations with the learned potential PET-MAD, which propose the guest's sites, 3 runs (128 to 203 atoms): 79 to 478 s each on 16 vCPUs (AMD EPYC, Intel Xeon).", "r²SCAN relaxation, 4 runs (128 to 129 atoms): 162 to 531 s each on 8 vCPUs (AMD EPYC, Intel Xeon).", "r²SCAN single point, with a search for lower electronic states, in the DFT code, 13 runs (128 to 204 atoms): 38 to 309 s each on one H200.", "r²SCAN single point, with a search for lower electronic states, in the DFT code (128 atoms): 421 s on 16 vCPUs (AMD EPYC).", "PBEsol stresses of the perfect crystal, for its lattice, in the DFT code (1 atoms): 5 s on 16 vCPUs (AMD EPYC).", "PBEsol single point, with a search for lower electronic states, in the DFT code, 6 runs (128 to 204 atoms): 29 to 130 s each on one H200.", "RPBE stresses of the perfect crystal, for its lattice, in the DFT code (1 atoms): 4 s on 16 vCPUs (AMD EPYC).", "RPBE single point, with a search for lower electronic states, in the DFT code, 8 runs (128 to 204 atoms): 19 to 135 s each on one H200.", "r²SCAN relaxation, 7 runs (203 to 204 atoms): 14 to 152 s each on one H200.", "r²SCAN relaxation, 9 runs (203 to 204 atoms): 314 to 860 s each on 16 vCPUs (AMD EPYC, Intel Xeon).", "r²SCAN single point, with a search for lower electronic states, in the DFT code (203 atoms): 56 s on one H100.", "PBEsol single point, with a search for lower electronic states, in the DFT code, 2 runs (203 atoms): 31 to 116 s each on one H100.", "r²SCAN relaxation, in which at least one calculation stopped for want of memory: 490 s on 16 vCPUs (AMD EPYC)."]}